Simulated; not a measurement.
{"series": "the O vacancy in a stack of Al₂O₃ on As-terminated GaAs(001), by its depth at interface 1, the upper As-terminated (001) face of GaAs under Al₂O₃", "what_changes": "its depth, and with it the local bonds and strain, and the potential of any built-in field, which in a glass is an accident of this small cell", "about": "These values are gathered from the members' own records, and the series may have further members that aren't given here. A pair of members is compared in the methods that have both. The methods disagree on it if two put it in opposite orders, each by more than any stated margin, and it's otherwise too close to tell if one is within that margin. Signs are counted likewise. A percentage is null where the mean size is within the margin. Agreement between methods doesn't show that they're right.", "quantities": [{"quantity": "the formation energy of charge 0, in eV, with atoms exchanged with their elements", "methods_and_checks": ["Plane-wave PAW DFT, with waves that fade out about a cutoff of 510 eV and end at 561, the one k-point (¼, ¼, ¼) and 0.01 eV of Gaussian smearing. The meta-GGA r²SCAN and the screened hybrid HSE06 each relaxed all the atoms, at a fixed lattice. Each cell is a periodic stack of 200 to 350 atoms or so, and a charge's images are corrected for in a model of layered dielectrics. Each charge has the lowest form that a search found near that site with the charge kept at the defect. Where a level lies outside the stack's gap, one of its charges is only metastable, and may lie several eV over a form that gives its carrier to the bands. A layer's band edges are calculated apart, in the same functional on a k-mesh, and lined up by the potential at its inner atoms. They are the bulk material's, and lack a thin layer's confinement, though a monolayer's are those of the lone sheet. A crystal's have r²SCAN's shift from spin–orbit coupling, which nothing else has, and a glass's lie in the tails of its bands. Against 10 measured levels of dangling bonds at Si and SiC under SiO₂, HSE06 was 0.58 eV off on average (28% of the gap). That failed our check, as it did no better between like cases than predicting no change. On Si its +1/0 levels were on average 0.31 eV too low (28%), and its 0/−1 levels 0.13 eV too high (12%). On SiC those of a C adatom over a second-layer C, which may not be the measured centre, were 2.01 eV too high (62%). Against 46 measured levels of main-group defects in bulk crystals, placed in the middle of such stacks' channels, HSE06 gave a value for 43, and was 0.13 eV off on average (7% of the gap). That missed our marks, but beat predicting no change between like cases. Against 24 measured levels of transition metals placed likewise, HSE06 was 0.18 eV off on average (13% of the gap). That passed our check. Against 9 measured levels in insulators, which are less surely assigned, HSE06 gave a value for 7, and was 0.54 eV off on average (8% of the insulator's calculated gap), mostly too low. That missed our marks, but beat predicting no change between like cases. Against 36 measured valence offsets at insulators, HSE06 was 0.73 eV off on average (36% of their size), mostly too low. That missed our marks, but beat predicting no change between like cases. HSE06's isotropic hyperfine couplings were a median of 22% from 9 measured ones. That missed our marks, but beat predicting no change between like cases. On Al₂O₃ on As-terminated GaAs(001): Its faces' As was allowed to bond to the film's metal but not to O, which sets a large dipole. Eight As atoms there are threefold. In HSE06 the film's bands, and probably its defects' levels with them, lie 1.0 eV lower against the channel than on a cation-terminated (001) face, and the barrier for electrons is 0.4 eV in place of 1.4. Measured barriers are nearer the latter. No vacancy was annealed. An ionic glass can close up around an ionised one, so charge +2 may reach lower forms, which would raise its levels. In two bulk cells of amorphous IGZO, anneals gained 0.5 to 0.9 eV, though much of that may have been the glass's own ageing."], "members": [{"member": "1.8 Å into the amorphous Al₂O₃ from interface 1, the upper As-terminated (001) face of GaAs under Al₂O₃ (at O189, which was bonded to three Al)", "HSE06": 5.99, "HISS": 6.44, "r²SCAN": 6.28}, {"member": "2.2 Å into the amorphous Al₂O₃ from interface 1, the upper As-terminated (001) face of GaAs under Al₂O₃ (at O193, which was bonded to four Al)", "note": "In r²SCAN charge +2 lies 0.20 eV lower, by its relaxation alone, once the defect has moved to a site nearby, which isn't counted here. In HSE06 these atoms have left their sites in the clean stack, by up to 2.3 Å: in charge +2, +1 and 0, Al140. The energies and levels of such a charge include that rearrangement. A cell of twice the area moves HSE06's energy of charge +2 by +0.23 eV and 0 by -0.19 eV, so the values aren't converged to better than that.", "HSE06": 6.01, "HISS": 6.34, "r²SCAN": 6.33}, {"member": "2.5 Å into the amorphous Al₂O₃ from interface 1, the upper As-terminated (001) face of GaAs under Al₂O₃ (at O218, which was bonded to three Al)", "HSE06": 6.4, "HISS": 6.89, "r²SCAN": 6.7}, {"member": "4.0 Å into the amorphous Al₂O₃ from interface 1, the upper As-terminated (001) face of GaAs under Al₂O₃ (at O136, which was bonded to three Al)", "note": "A cell of twice the area moves HSE06's energy of charge +2 by +0.43 eV, +1 by +0.20 eV and 0 by +0.21 eV, so the values aren't converged to better than that.", "HSE06": 4.96, "HISS": 5.21, "r²SCAN": 5.34}, {"member": "4.7 Å into the amorphous Al₂O₃ from interface 1, the upper As-terminated (001) face of GaAs under Al₂O₃ (at O228, which was bonded to two Al)", "HSE06": 5.25, "HISS": 5.67, "r²SCAN": 5.53}, {"member": "5.9 Å into the amorphous Al₂O₃ from interface 1, the upper As-terminated (001) face of GaAs under Al₂O₃ (at O166, which was bonded to three Al)", "note": "In HSE06 these atoms have left their sites in the clean stack, by up to 1.9 Å: in charge +2, Al141 and Al182. The energies and levels of such a charge include that rearrangement. A cell of twice the area moves HSE06's energy of charge +2 by +0.56 eV, so the values aren't converged to better than that.", "HSE06": 6.27, "HISS": 6.76, "r²SCAN": 6.58}], "agreement": {"margin": 0.05, "all methods": {"on_each_member's_sign": {"agree": 6, "disagree": 0}, "on_each_pair's_order": {"agree": 14, "disagree": 0, "too_close_to_tell": 1}}, "HISS against HSE06": {"on_each_member's_sign": {"agree": 6, "disagree": 0}, "on_each_pair's_order": {"agree": 14, "disagree": 0, "too_close_to_tell": 1}, "mean_difference": 0.405, "mean_absolute_difference_as_percent_of_the_mean_size": 7.0, "mean_absolute_difference_in_changes_between_members_as_percent_of_their_mean_size": 16.6}, "r²SCAN against HSE06": {"on_each_member's_sign": {"agree": 6, "disagree": 0}, "on_each_pair's_order": {"agree": 14, "disagree": 0, "too_close_to_tell": 1}, "mean_difference": 0.313, "mean_absolute_difference_as_percent_of_the_mean_size": 5.4, "mean_absolute_difference_in_changes_between_members_as_percent_of_their_mean_size": 5.8}}}, {"quantity": "the level +2/+1, in eV over the valence edge of GaAs", "methods_and_checks": ["Plane-wave PAW DFT, with waves that fade out about a cutoff of 510 eV and end at 561, the one k-point (¼, ¼, ¼) and 0.01 eV of Gaussian smearing. The meta-GGA r²SCAN and the screened hybrid HSE06 each relaxed all the atoms, at a fixed lattice. Each cell is a periodic stack of 200 to 350 atoms or so, and a charge's images are corrected for in a model of layered dielectrics. Each charge has the lowest form that a search found near that site with the charge kept at the defect. Where a level lies outside the stack's gap, one of its charges is only metastable, and may lie several eV over a form that gives its carrier to the bands. A layer's band edges are calculated apart, in the same functional on a k-mesh, and lined up by the potential at its inner atoms. They are the bulk material's, and lack a thin layer's confinement, though a monolayer's are those of the lone sheet. A crystal's have r²SCAN's shift from spin–orbit coupling, which nothing else has, and a glass's lie in the tails of its bands. Against 10 measured levels of dangling bonds at Si and SiC under SiO₂, HSE06 was 0.58 eV off on average (28% of the gap). That failed our check, as it did no better between like cases than predicting no change. On Si its +1/0 levels were on average 0.31 eV too low (28%), and its 0/−1 levels 0.13 eV too high (12%). On SiC those of a C adatom over a second-layer C, which may not be the measured centre, were 2.01 eV too high (62%). Against 46 measured levels of main-group defects in bulk crystals, placed in the middle of such stacks' channels, HSE06 gave a value for 43, and was 0.13 eV off on average (7% of the gap). That missed our marks, but beat predicting no change between like cases. Against 24 measured levels of transition metals placed likewise, HSE06 was 0.18 eV off on average (13% of the gap). That passed our check. Against 9 measured levels in insulators, which are less surely assigned, HSE06 gave a value for 7, and was 0.54 eV off on average (8% of the insulator's calculated gap), mostly too low. That missed our marks, but beat predicting no change between like cases. Against 36 measured valence offsets at insulators, HSE06 was 0.73 eV off on average (36% of their size), mostly too low. That missed our marks, but beat predicting no change between like cases. HSE06's isotropic hyperfine couplings were a median of 22% from 9 measured ones. That missed our marks, but beat predicting no change between like cases. On Al₂O₃ on As-terminated GaAs(001): Its faces' As was allowed to bond to the film's metal but not to O, which sets a large dipole. Eight As atoms there are threefold. In HSE06 the film's bands, and probably its defects' levels with them, lie 1.0 eV lower against the channel than on a cation-terminated (001) face, and the barrier for electrons is 0.4 eV in place of 1.4. Measured barriers are nearer the latter. No vacancy was annealed. An ionic glass can close up around an ionised one, so charge +2 may reach lower forms, which would raise its levels. In two bulk cells of amorphous IGZO, anneals gained 0.5 to 0.9 eV, though much of that may have been the glass's own ageing."], "members": [{"member": "2.2 Å into the amorphous Al₂O₃ from interface 1, the upper As-terminated (001) face of GaAs under Al₂O₃ (at O193, which was bonded to four Al)", "note": "In HSE06 these two charges are never the lowest together. In r²SCAN charge +2 lies 0.20 eV lower, by its relaxation alone, once the defect has moved to a site nearby, which isn't counted here. In HSE06 these atoms have left their sites in the clean stack, by up to 2.3 Å: in charge +2, +1 and 0, Al140. The energies and levels of such a charge include that rearrangement. A cell of twice the area moves HSE06's energy of charge +2 by +0.23 eV and 0 by -0.19 eV, so the values aren't converged to better than that.", "HSE06": 0.25, "HISS": 0.38, "TASK": 0.46, "r²SCAN": 0.07}, {"member": "2.5 Å into the amorphous Al₂O₃ from interface 1, the upper As-terminated (001) face of GaAs under Al₂O₃ (at O218, which was bonded to three Al)", "note": "In HSE06 these two charges are never the lowest together.", "HSE06": -0.31, "HISS": -0.21, "TASK": -0.62, "r²SCAN": -0.57}, {"member": "4.0 Å into the amorphous Al₂O₃ from interface 1, the upper As-terminated (001) face of GaAs under Al₂O₃ (at O136, which was bonded to three Al)", "note": "In HSE06 these two charges are never the lowest together. A cell of twice the area moves HSE06's energy of charge +2 by +0.43 eV, +1 by +0.20 eV and 0 by +0.21 eV, so the values aren't converged to better than that.", "HSE06": 0.34, "HISS": 0.49, "TASK": 0.18, "r²SCAN": 0.04}, {"member": "4.7 Å into the amorphous Al₂O₃ from interface 1, the upper As-terminated (001) face of GaAs under Al₂O₃ (at O228, which was bonded to two Al)", "note": "In HSE06 these two charges are never the lowest together.", "HSE06": -0.19, "HISS": -0.09, "TASK": -0.33, "r²SCAN": -0.5}], "agreement": {"margin": 0.05, "HISS against HSE06": {"on_each_member's_sign": {"agree": 4, "disagree": 0}, "on_each_pair's_order": {"agree": 6, "disagree": 0}, "mean_difference": 0.12, "mean_absolute_difference_as_percent_of_the_mean_size": 44.0, "mean_absolute_difference_in_changes_between_members_as_percent_of_their_mean_size": 7.5}, "TASK against HSE06": {"on_each_member's_sign": {"agree": 4, "disagree": 0}, "on_each_pair's_order": {"agree": 5, "disagree": 1}, "mean_difference": -0.1, "mean_absolute_difference_as_percent_of_the_mean_size": 75.2, "mean_absolute_difference_in_changes_between_members_as_percent_of_their_mean_size": 66.1}, "r²SCAN against HSE06": {"on_each_member's_sign": {"agree": 3, "disagree": 0, "too_close_to_tell": 1}, "on_each_pair's_order": {"agree": 5, "disagree": 0, "too_close_to_tell": 1}, "mean_difference": -0.263, "mean_absolute_difference_as_percent_of_the_mean_size": 96.3, "mean_absolute_difference_in_changes_between_members_as_percent_of_their_mean_size": 18.0}}}, {"quantity": "the level +2/0, in eV over the valence edge of GaAs", "methods_and_checks": ["Plane-wave PAW DFT, with waves that fade out about a cutoff of 510 eV and end at 561, the one k-point (¼, ¼, ¼) and 0.01 eV of Gaussian smearing. The meta-GGA r²SCAN and the screened hybrid HSE06 each relaxed all the atoms, at a fixed lattice. Each cell is a periodic stack of 200 to 350 atoms or so, and a charge's images are corrected for in a model of layered dielectrics. Each charge has the lowest form that a search found near that site with the charge kept at the defect. Where a level lies outside the stack's gap, one of its charges is only metastable, and may lie several eV over a form that gives its carrier to the bands. A layer's band edges are calculated apart, in the same functional on a k-mesh, and lined up by the potential at its inner atoms. They are the bulk material's, and lack a thin layer's confinement, though a monolayer's are those of the lone sheet. A crystal's have r²SCAN's shift from spin–orbit coupling, which nothing else has, and a glass's lie in the tails of its bands. Against 10 measured levels of dangling bonds at Si and SiC under SiO₂, HSE06 was 0.58 eV off on average (28% of the gap). That failed our check, as it did no better between like cases than predicting no change. On Si its +1/0 levels were on average 0.31 eV too low (28%), and its 0/−1 levels 0.13 eV too high (12%). On SiC those of a C adatom over a second-layer C, which may not be the measured centre, were 2.01 eV too high (62%). Against 46 measured levels of main-group defects in bulk crystals, placed in the middle of such stacks' channels, HSE06 gave a value for 43, and was 0.13 eV off on average (7% of the gap). That missed our marks, but beat predicting no change between like cases. Against 24 measured levels of transition metals placed likewise, HSE06 was 0.18 eV off on average (13% of the gap). That passed our check. Against 9 measured levels in insulators, which are less surely assigned, HSE06 gave a value for 7, and was 0.54 eV off on average (8% of the insulator's calculated gap), mostly too low. That missed our marks, but beat predicting no change between like cases. Against 36 measured valence offsets at insulators, HSE06 was 0.73 eV off on average (36% of their size), mostly too low. That missed our marks, but beat predicting no change between like cases. HSE06's isotropic hyperfine couplings were a median of 22% from 9 measured ones. That missed our marks, but beat predicting no change between like cases. On Al₂O₃ on As-terminated GaAs(001): Its faces' As was allowed to bond to the film's metal but not to O, which sets a large dipole. Eight As atoms there are threefold. In HSE06 the film's bands, and probably its defects' levels with them, lie 1.0 eV lower against the channel than on a cation-terminated (001) face, and the barrier for electrons is 0.4 eV in place of 1.4. Measured barriers are nearer the latter. No vacancy was annealed. An ionic glass can close up around an ionised one, so charge +2 may reach lower forms, which would raise its levels. In two bulk cells of amorphous IGZO, anneals gained 0.5 to 0.9 eV, though much of that may have been the glass's own ageing."], "members": [{"member": "2.2 Å into the amorphous Al₂O₃ from interface 1, the upper As-terminated (001) face of GaAs under Al₂O₃ (at O193, which was bonded to four Al)", "note": "In r²SCAN charge +2 lies 0.20 eV lower, by its relaxation alone, once the defect has moved to a site nearby, which isn't counted here. In HSE06 these atoms have left their sites in the clean stack, by up to 2.3 Å: in charge +2, +1 and 0, Al140. The energies and levels of such a charge include that rearrangement. A cell of twice the area moves HSE06's energy of charge +2 by +0.23 eV and 0 by -0.19 eV, so the values aren't converged to better than that.", "HSE06": 0.25, "HISS": 0.41, "TASK": 0.33, "r²SCAN": 0.08}, {"member": "2.5 Å into the amorphous Al₂O₃ from interface 1, the upper As-terminated (001) face of GaAs under Al₂O₃ (at O218, which was bonded to three Al)", "HSE06": -0.5, "HISS": -0.39, "TASK": -0.76, "r²SCAN": -0.7}, {"member": "4.0 Å into the amorphous Al₂O₃ from interface 1, the upper As-terminated (001) face of GaAs under Al₂O₃ (at O136, which was bonded to three Al)", "note": "A cell of twice the area moves HSE06's energy of charge +2 by +0.43 eV, +1 by +0.20 eV and 0 by +0.21 eV, so the values aren't converged to better than that.", "HSE06": -0.04, "HISS": 0.06, "TASK": -0.13, "r²SCAN": -0.25}, {"member": "4.7 Å into the amorphous Al₂O₃ from interface 1, the upper As-terminated (001) face of GaAs under Al₂O₃ (at O228, which was bonded to two Al)", "HSE06": -0.6, "HISS": -0.44, "TASK": -0.66, "r²SCAN": -0.83}, {"member": "5.9 Å into the amorphous Al₂O₃ from interface 1, the upper As-terminated (001) face of GaAs under Al₂O₃ (at O166, which was bonded to three Al)", "note": "In HSE06 these atoms have left their sites in the clean stack, by up to 1.9 Å: in charge +2, Al141 and Al182. The energies and levels of such a charge include that rearrangement. A cell of twice the area moves HSE06's energy of charge +2 by +0.56 eV, so the values aren't converged to better than that.", "HSE06": -0.59, "HISS": -0.54, "TASK": -0.76, "r²SCAN": -0.83}], "agreement": {"margin": 0.05, "HISS against HSE06": {"on_each_member's_sign": {"agree": 4, "disagree": 0, "too_close_to_tell": 1}, "on_each_pair's_order": {"agree": 8, "disagree": 0, "too_close_to_tell": 2}, "mean_difference": 0.116, "mean_absolute_difference_as_percent_of_the_mean_size": 29.3, "mean_absolute_difference_in_changes_between_members_as_percent_of_their_mean_size": 12.4}, "TASK against HSE06": {"on_each_member's_sign": {"agree": 4, "disagree": 0, "too_close_to_tell": 1}, "on_each_pair's_order": {"agree": 7, "disagree": 1, "too_close_to_tell": 2}, "mean_difference": -0.1, "mean_absolute_difference_as_percent_of_the_mean_size": 33.3, "mean_absolute_difference_in_changes_between_members_as_percent_of_their_mean_size": 35.1}, "r²SCAN against HSE06": {"on_each_member's_sign": {"agree": 4, "disagree": 0, "too_close_to_tell": 1}, "on_each_pair's_order": {"agree": 9, "disagree": 0, "too_close_to_tell": 1}, "mean_difference": -0.21, "mean_absolute_difference_as_percent_of_the_mean_size": 53.0, "mean_absolute_difference_in_changes_between_members_as_percent_of_their_mean_size": 7.6}}}, {"quantity": "the level +1/0, in eV over the valence edge of GaAs", "methods_and_checks": ["Plane-wave PAW DFT, with waves that fade out about a cutoff of 510 eV and end at 561, the one k-point (¼, ¼, ¼) and 0.01 eV of Gaussian smearing. The meta-GGA r²SCAN and the screened hybrid HSE06 each relaxed all the atoms, at a fixed lattice. Each cell is a periodic stack of 200 to 350 atoms or so, and a charge's images are corrected for in a model of layered dielectrics. Each charge has the lowest form that a search found near that site with the charge kept at the defect. Where a level lies outside the stack's gap, one of its charges is only metastable, and may lie several eV over a form that gives its carrier to the bands. A layer's band edges are calculated apart, in the same functional on a k-mesh, and lined up by the potential at its inner atoms. They are the bulk material's, and lack a thin layer's confinement, though a monolayer's are those of the lone sheet. A crystal's have r²SCAN's shift from spin–orbit coupling, which nothing else has, and a glass's lie in the tails of its bands. Against 10 measured levels of dangling bonds at Si and SiC under SiO₂, HSE06 was 0.58 eV off on average (28% of the gap). That failed our check, as it did no better between like cases than predicting no change. On Si its +1/0 levels were on average 0.31 eV too low (28%), and its 0/−1 levels 0.13 eV too high (12%). On SiC those of a C adatom over a second-layer C, which may not be the measured centre, were 2.01 eV too high (62%). Against 46 measured levels of main-group defects in bulk crystals, placed in the middle of such stacks' channels, HSE06 gave a value for 43, and was 0.13 eV off on average (7% of the gap). That missed our marks, but beat predicting no change between like cases. Against 24 measured levels of transition metals placed likewise, HSE06 was 0.18 eV off on average (13% of the gap). That passed our check. Against 9 measured levels in insulators, which are less surely assigned, HSE06 gave a value for 7, and was 0.54 eV off on average (8% of the insulator's calculated gap), mostly too low. That missed our marks, but beat predicting no change between like cases. Against 36 measured valence offsets at insulators, HSE06 was 0.73 eV off on average (36% of their size), mostly too low. That missed our marks, but beat predicting no change between like cases. HSE06's isotropic hyperfine couplings were a median of 22% from 9 measured ones. That missed our marks, but beat predicting no change between like cases. On Al₂O₃ on As-terminated GaAs(001): Its faces' As was allowed to bond to the film's metal but not to O, which sets a large dipole. Eight As atoms there are threefold. In HSE06 the film's bands, and probably its defects' levels with them, lie 1.0 eV lower against the channel than on a cation-terminated (001) face, and the barrier for electrons is 0.4 eV in place of 1.4. Measured barriers are nearer the latter. No vacancy was annealed. An ionic glass can close up around an ionised one, so charge +2 may reach lower forms, which would raise its levels. In two bulk cells of amorphous IGZO, anneals gained 0.5 to 0.9 eV, though much of that may have been the glass's own ageing."], "members": [{"member": "2.2 Å into the amorphous Al₂O₃ from interface 1, the upper As-terminated (001) face of GaAs under Al₂O₃ (at O193, which was bonded to four Al)", "note": "In HSE06 these two charges are never the lowest together. In r²SCAN charge +2 lies 0.20 eV lower, by its relaxation alone, once the defect has moved to a site nearby, which isn't counted here. In HSE06 these atoms have left their sites in the clean stack, by up to 2.3 Å: in charge +2, +1 and 0, Al140. The energies and levels of such a charge include that rearrangement. A cell of twice the area moves HSE06's energy of charge +2 by +0.23 eV and 0 by -0.19 eV, so the values aren't converged to better than that.", "HSE06": 0.24, "HISS": 0.44, "TASK": 0.2, "r²SCAN": 0.1}, {"member": "2.5 Å into the amorphous Al₂O₃ from interface 1, the upper As-terminated (001) face of GaAs under Al₂O₃ (at O218, which was bonded to three Al)", "note": "In HSE06 these two charges are never the lowest together.", "HSE06": -0.69, "HISS": -0.57, "TASK": -0.9, "r²SCAN": -0.82}, {"member": "4.0 Å into the amorphous Al₂O₃ from interface 1, the upper As-terminated (001) face of GaAs under Al₂O₃ (at O136, which was bonded to three Al)", "note": "In HSE06 these two charges are never the lowest together. A cell of twice the area moves HSE06's energy of charge +2 by +0.43 eV, +1 by +0.20 eV and 0 by +0.21 eV, so the values aren't converged to better than that.", "HSE06": -0.42, "HISS": -0.37, "TASK": -0.43, "r²SCAN": -0.53}, {"member": "4.7 Å into the amorphous Al₂O₃ from interface 1, the upper As-terminated (001) face of GaAs under Al₂O₃ (at O228, which was bonded to two Al)", "note": "In HSE06 these two charges are never the lowest together.", "HSE06": -1.02, "HISS": -0.78, "TASK": -0.99, "r²SCAN": -1.17}], "agreement": {"margin": 0.05, "HISS against HSE06": {"on_each_member's_sign": {"agree": 4, "disagree": 0}, "on_each_pair's_order": {"agree": 6, "disagree": 0}, "mean_difference": 0.152, "mean_absolute_difference_as_percent_of_the_mean_size": 25.7, "mean_absolute_difference_in_changes_between_members_as_percent_of_their_mean_size": 16.0}, "TASK against HSE06": {"on_each_member's_sign": {"agree": 4, "disagree": 0}, "on_each_pair's_order": {"agree": 6, "disagree": 0}, "mean_difference": -0.0575, "mean_absolute_difference_as_percent_of_the_mean_size": 12.2, "mean_absolute_difference_in_changes_between_members_as_percent_of_their_mean_size": 18.5}, "r²SCAN against HSE06": {"on_each_member's_sign": {"agree": 4, "disagree": 0}, "on_each_pair's_order": {"agree": 6, "disagree": 0}, "mean_difference": -0.132, "mean_absolute_difference_as_percent_of_the_mean_size": 22.4, "mean_absolute_difference_in_changes_between_members_as_percent_of_their_mean_size": 3.2}}}, {"quantity": "the formation energy of charge +2, in eV, with atoms exchanged with their elements and the Fermi level at the valence edge of GaAs", "methods_and_checks": ["Plane-wave PAW DFT, with waves that fade out about a cutoff of 510 eV and end at 561, the one k-point (¼, ¼, ¼) and 0.01 eV of Gaussian smearing. The meta-GGA r²SCAN and the screened hybrid HSE06 each relaxed all the atoms, at a fixed lattice. Each cell is a periodic stack of 200 to 350 atoms or so, and a charge's images are corrected for in a model of layered dielectrics. Each charge has the lowest form that a search found near that site with the charge kept at the defect. Where a level lies outside the stack's gap, one of its charges is only metastable, and may lie several eV over a form that gives its carrier to the bands. A layer's band edges are calculated apart, in the same functional on a k-mesh, and lined up by the potential at its inner atoms. They are the bulk material's, and lack a thin layer's confinement, though a monolayer's are those of the lone sheet. A crystal's have r²SCAN's shift from spin–orbit coupling, which nothing else has, and a glass's lie in the tails of its bands. Against 10 measured levels of dangling bonds at Si and SiC under SiO₂, HSE06 was 0.58 eV off on average (28% of the gap). That failed our check, as it did no better between like cases than predicting no change. On Si its +1/0 levels were on average 0.31 eV too low (28%), and its 0/−1 levels 0.13 eV too high (12%). On SiC those of a C adatom over a second-layer C, which may not be the measured centre, were 2.01 eV too high (62%). Against 46 measured levels of main-group defects in bulk crystals, placed in the middle of such stacks' channels, HSE06 gave a value for 43, and was 0.13 eV off on average (7% of the gap). That missed our marks, but beat predicting no change between like cases. Against 24 measured levels of transition metals placed likewise, HSE06 was 0.18 eV off on average (13% of the gap). That passed our check. Against 9 measured levels in insulators, which are less surely assigned, HSE06 gave a value for 7, and was 0.54 eV off on average (8% of the insulator's calculated gap), mostly too low. That missed our marks, but beat predicting no change between like cases. Against 36 measured valence offsets at insulators, HSE06 was 0.73 eV off on average (36% of their size), mostly too low. That missed our marks, but beat predicting no change between like cases. HSE06's isotropic hyperfine couplings were a median of 22% from 9 measured ones. That missed our marks, but beat predicting no change between like cases. On Al₂O₃ on As-terminated GaAs(001): Its faces' As was allowed to bond to the film's metal but not to O, which sets a large dipole. Eight As atoms there are threefold. In HSE06 the film's bands, and probably its defects' levels with them, lie 1.0 eV lower against the channel than on a cation-terminated (001) face, and the barrier for electrons is 0.4 eV in place of 1.4. Measured barriers are nearer the latter. No vacancy was annealed. An ionic glass can close up around an ionised one, so charge +2 may reach lower forms, which would raise its levels. In two bulk cells of amorphous IGZO, anneals gained 0.5 to 0.9 eV, though much of that may have been the glass's own ageing."], "members": [{"member": "2.2 Å into the amorphous Al₂O₃ from interface 1, the upper As-terminated (001) face of GaAs under Al₂O₃ (at O193, which was bonded to four Al)", "note": "In r²SCAN charge +2 lies 0.20 eV lower, by its relaxation alone, once the defect has moved to a site nearby, which isn't counted here. In HSE06 these atoms have left their sites in the clean stack, by up to 2.3 Å: in charge +2, +1 and 0, Al140. The energies and levels of such a charge include that rearrangement. A cell of twice the area moves HSE06's energy of charge +2 by +0.23 eV and 0 by -0.19 eV, so the values aren't converged to better than that.", "HSE06": 5.51, "HISS": 5.52, "r²SCAN": 6.16}, {"member": "2.5 Å into the amorphous Al₂O₃ from interface 1, the upper As-terminated (001) face of GaAs under Al₂O₃ (at O218, which was bonded to three Al)", "HSE06": 7.41, "HISS": 7.67, "r²SCAN": 8.09}, {"member": "4.0 Å into the amorphous Al₂O₃ from interface 1, the upper As-terminated (001) face of GaAs under Al₂O₃ (at O136, which was bonded to three Al)", "note": "A cell of twice the area moves HSE06's energy of charge +2 by +0.43 eV, +1 by +0.20 eV and 0 by +0.21 eV, so the values aren't converged to better than that.", "HSE06": 5.04, "HISS": 5.1, "r²SCAN": 5.83}, {"member": "4.7 Å into the amorphous Al₂O₃ from interface 1, the upper As-terminated (001) face of GaAs under Al₂O₃ (at O228, which was bonded to two Al)", "HSE06": 6.45, "HISS": 6.55, "r²SCAN": 7.2}, {"member": "5.9 Å into the amorphous Al₂O₃ from interface 1, the upper As-terminated (001) face of GaAs under Al₂O₃ (at O166, which was bonded to three Al)", "note": "In HSE06 these atoms have left their sites in the clean stack, by up to 1.9 Å: in charge +2, Al141 and Al182. The energies and levels of such a charge include that rearrangement. A cell of twice the area moves HSE06's energy of charge +2 by +0.56 eV, so the values aren't converged to better than that.", "HSE06": 7.46, "HISS": 7.83, "r²SCAN": 8.23}], "agreement": {"margin": 0.05, "all methods": {"on_each_member's_sign": {"agree": 5, "disagree": 0}, "on_each_pair's_order": {"agree": 9, "disagree": 0, "too_close_to_tell": 1}}, "HISS against HSE06": {"on_each_member's_sign": {"agree": 5, "disagree": 0}, "on_each_pair's_order": {"agree": 9, "disagree": 0, "too_close_to_tell": 1}, "mean_difference": 0.16, "mean_absolute_difference_as_percent_of_the_mean_size": 2.5, "mean_absolute_difference_in_changes_between_members_as_percent_of_their_mean_size": 13.6}, "r²SCAN against HSE06": {"on_each_member's_sign": {"agree": 5, "disagree": 0}, "on_each_pair's_order": {"agree": 9, "disagree": 0, "too_close_to_tell": 1}, "mean_difference": 0.728, "mean_absolute_difference_as_percent_of_the_mean_size": 11.4, "mean_absolute_difference_in_changes_between_members_as_percent_of_their_mean_size": 5.5}}}, {"quantity": "the formation energy of charge +1, in eV, with atoms exchanged with their elements and the Fermi level at the valence edge of GaAs", "methods_and_checks": ["Plane-wave PAW DFT, with waves that fade out about a cutoff of 510 eV and end at 561, the one k-point (¼, ¼, ¼) and 0.01 eV of Gaussian smearing. The meta-GGA r²SCAN and the screened hybrid HSE06 each relaxed all the atoms, at a fixed lattice. Each cell is a periodic stack of 200 to 350 atoms or so, and a charge's images are corrected for in a model of layered dielectrics. Each charge has the lowest form that a search found near that site with the charge kept at the defect. Where a level lies outside the stack's gap, one of its charges is only metastable, and may lie several eV over a form that gives its carrier to the bands. A layer's band edges are calculated apart, in the same functional on a k-mesh, and lined up by the potential at its inner atoms. They are the bulk material's, and lack a thin layer's confinement, though a monolayer's are those of the lone sheet. A crystal's have r²SCAN's shift from spin–orbit coupling, which nothing else has, and a glass's lie in the tails of its bands. Against 10 measured levels of dangling bonds at Si and SiC under SiO₂, HSE06 was 0.58 eV off on average (28% of the gap). That failed our check, as it did no better between like cases than predicting no change. On Si its +1/0 levels were on average 0.31 eV too low (28%), and its 0/−1 levels 0.13 eV too high (12%). On SiC those of a C adatom over a second-layer C, which may not be the measured centre, were 2.01 eV too high (62%). Against 46 measured levels of main-group defects in bulk crystals, placed in the middle of such stacks' channels, HSE06 gave a value for 43, and was 0.13 eV off on average (7% of the gap). That missed our marks, but beat predicting no change between like cases. Against 24 measured levels of transition metals placed likewise, HSE06 was 0.18 eV off on average (13% of the gap). That passed our check. Against 9 measured levels in insulators, which are less surely assigned, HSE06 gave a value for 7, and was 0.54 eV off on average (8% of the insulator's calculated gap), mostly too low. That missed our marks, but beat predicting no change between like cases. Against 36 measured valence offsets at insulators, HSE06 was 0.73 eV off on average (36% of their size), mostly too low. That missed our marks, but beat predicting no change between like cases. HSE06's isotropic hyperfine couplings were a median of 22% from 9 measured ones. That missed our marks, but beat predicting no change between like cases. On Al₂O₃ on As-terminated GaAs(001): Its faces' As was allowed to bond to the film's metal but not to O, which sets a large dipole. Eight As atoms there are threefold. In HSE06 the film's bands, and probably its defects' levels with them, lie 1.0 eV lower against the channel than on a cation-terminated (001) face, and the barrier for electrons is 0.4 eV in place of 1.4. Measured barriers are nearer the latter. No vacancy was annealed. An ionic glass can close up around an ionised one, so charge +2 may reach lower forms, which would raise its levels. In two bulk cells of amorphous IGZO, anneals gained 0.5 to 0.9 eV, though much of that may have been the glass's own ageing."], "members": [{"member": "2.2 Å into the amorphous Al₂O₃ from interface 1, the upper As-terminated (001) face of GaAs under Al₂O₃ (at O193, which was bonded to four Al)", "note": "In r²SCAN charge +2 lies 0.20 eV lower, by its relaxation alone, once the defect has moved to a site nearby, which isn't counted here. In HSE06 these atoms have left their sites in the clean stack, by up to 2.3 Å: in charge +2, +1 and 0, Al140. The energies and levels of such a charge include that rearrangement. A cell of twice the area moves HSE06's energy of charge +2 by +0.23 eV and 0 by -0.19 eV, so the values aren't converged to better than that.", "HSE06": 5.77, "HISS": 5.9, "r²SCAN": 6.23}, {"member": "2.5 Å into the amorphous Al₂O₃ from interface 1, the upper As-terminated (001) face of GaAs under Al₂O₃ (at O218, which was bonded to three Al)", "HSE06": 7.1, "HISS": 7.46, "r²SCAN": 7.51}, {"member": "4.0 Å into the amorphous Al₂O₃ from interface 1, the upper As-terminated (001) face of GaAs under Al₂O₃ (at O136, which was bonded to three Al)", "note": "A cell of twice the area moves HSE06's energy of charge +2 by +0.43 eV, +1 by +0.20 eV and 0 by +0.21 eV, so the values aren't converged to better than that.", "HSE06": 5.39, "HISS": 5.59, "r²SCAN": 5.87}, {"member": "4.7 Å into the amorphous Al₂O₃ from interface 1, the upper As-terminated (001) face of GaAs under Al₂O₃ (at O228, which was bonded to two Al)", "HSE06": 6.27, "HISS": 6.45, "r²SCAN": 6.7}], "agreement": {"margin": 0.05, "all methods": {"on_each_member's_sign": {"agree": 4, "disagree": 0}, "on_each_pair's_order": {"agree": 6, "disagree": 0}}, "HISS against HSE06": {"on_each_member's_sign": {"agree": 4, "disagree": 0}, "on_each_pair's_order": {"agree": 6, "disagree": 0}, "mean_difference": 0.218, "mean_absolute_difference_as_percent_of_the_mean_size": 3.5, "mean_absolute_difference_in_changes_between_members_as_percent_of_their_mean_size": 12.6}, "r²SCAN against HSE06": {"on_each_member's_sign": {"agree": 4, "disagree": 0}, "on_each_pair's_order": {"agree": 6, "disagree": 0}, "mean_difference": 0.445, "mean_absolute_difference_as_percent_of_the_mean_size": 7.3, "mean_absolute_difference_in_changes_between_members_as_percent_of_their_mean_size": 4.3}}}]}